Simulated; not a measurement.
{"formula": "SrCuTaS4", "space_group": "P2_1/m", "property": "lattice thermal conductivity", "of": {"temperature_K": 300}, "method": {"name": "harmonic phonons by finite displacements in r²SCAN+rVV10", "program": "Our DFT code for the forces and phonopy 4.13 for the interpolation, with our own scripts for the force constants and sums", "known_error": "In our tests of r²SCAN, 11 of 136 crystals with a measured structure had an imaginary mode, and in 7 crystals whose lowest mode was at 20i to 73i cm⁻¹, VASP's lay within 9 cm⁻¹ of it."}, "notes": ["Wavevectors q are in the reciprocal axes of the conventional cell.", "The values leave out spin–orbit coupling.", "The remaining notes are on the crystal's structure and ground state.", "r²SCAN+rVV10 puts Cu's and Ag's filled d levels too high, so such a compound's gap is typically 0.6 to 1.1 eV too narrow, and can close."], "caution": "Some of these results are doubtful; see the notes after them.", "values": {"conductivity_W_per_m_K": null}, "structure": {"cell": {"a": 5.682, "b": 7.841, "c": 7.777, "beta": 100.26}, "sites": [["Sr", "2e", 0.1874, 0.25, 0.1058], ["Cu", "2e", 0.3026, 0.25, 0.6957], ["Ta", "2e", 0.7929, 0.25, 0.6958], ["S", "2e", 0.495, 0.25, 0.4595], ["S", "2e", 0.6158, 0.25, 0.937], ["S", "4f", 0.0515, 0.024, 0.7311]], "relaxed_in": "r²SCAN+rVV10", "starting_structure": "a calculated one from the Alexandria database"}, "ground_state": {"method": "r²SCAN+rVV10", "program": "our DFT code", "energy_above_hull_meV_per_atom": 105, "magnetic_order": "none"}, "notes_on_the_results": {"notes": ["No conductivity was calculated, since the Boltzmann equation needs every phonon to be real.", "There are imaginary modes at 5 of the 8 wavevectors that were calculated. The lowest calculated mode is 40i cm⁻¹ at q = (1/2, 0, 1/2). It has 61% of its kinetic energy on S and 25% on Sr, and moves the atoms mostly along b. S moves furthest. So the crystal would distort at 0 K, unless zero-point motion prevents it. Heat can make such a structure stable, which harmonic phonons can't show."]}, "run_times": {"this_property": ["Our DFT code, r²SCAN+rVV10 single point, 110 runs: from 9 s (14 atoms, 96 k-points) to 58 s (28 atoms, 48 k-points) on 16 vCPUs, summing to 50 min.", "Our DFT code, r²SCAN DFPT permittivity and Born charges with their ground state (14 atoms, 40 k-points, further k-points of its own for the field's response): 15 s on 16 vCPUs (AMD EPYC).", "phonopy, phonon spectrum and thermal properties from given force constants (14 atoms): 4 s on 4 vCPUs (AMD EPYC).", "phonopy, phonon density of states from given force constants (14 atoms): 2 s on 4 vCPUs (AMD EPYC).", "Together these used 13 vCPU-hours."]}}